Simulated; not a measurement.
{"material": "amorphous SiO₂/largely crystalline HfO₂ with an oxide layer of 50% Ra and 50% Zr, at 10.9×10¹⁴ cations/cm²", "family": "thinner and thicker dipole layers between amorphous silica and largely crystalline hafnia", "design": {"dopant": "Ra", "codopant": "Zr", "share": 50, "cations": 12}, "added_cations_1e14_per_cm2": {"Ra": 5.44, "Zr": 5.44}, "method": "Learned potentials made this structure. NEP89 quenched the two films, and PET-MAD relaxed them, and then, with every mass set to 25 u, melted the middle of the stack at 5000 K, held it at 3200 K for 4.5 ps, cooled it to 1400 K in 9 ps and then to 100 K, and relaxed it. r²SCAN at 500 eV (PAW, Γ point, dipole correction) then relaxed it for up to 12 steps, towards 0.12 eV/Å. Atoms tagged 0 stayed where the potentials put them, and those tagged 2 moved as one body. The undoped stacks' and crystalline oxides' values were calculated beforehand in the DFT code, with the same PAW files. A threshold shift is the vacuum step of a blank, which is the same stack with a layer of HfO₂, less this stack's. The blank's layer has as many cations as this one. What HSE06 adds to the blank is taken from a blank with eight. No cell was tested for whether bonds still join the silica to the hafnia.", "check_against_measurements": "At this dose the method failed its check. With La, Al and Y, mean shifts from the blank were 0.37 V off, where predicting no shift gives 0.29, though the three came out in the measured order. From the stack with no layer, which wasn't the check's zero, they were 0.20 V off. The measured values were interpolated or scaled from other doses, and the other elements and quantities are unchecked at this one. No measured shift was compared for Ra. No measured shift was compared for Zr.", "limits": "There is no silicon channel, gate metal or fixed charge, and the layer was put at the interface by hand. The potentials have no explicit long-range electrostatics. PET-MAD's energies favour large dipoles more than r²SCAN's do, so it probably exaggerates differences between layers. The slab's free faces can set its gap. The melt's height is fixed by an assumed volume for each oxide, which the added thickness mostly repeats.", "note": "This is one small glass. Its step scatters from glass to glass by 0.6 to 1.2 V, depending on the layer, so only the mean of many is a prediction. A state's shares are as the DFT code divides it among the atoms, and another division would give other shares.", "zero_of_the_shifts": "The blank only adds HfO₂ to HfO₂, which should shift nothing, yet its vacuum step lies 0.41 ± 0.05 V from that of the stack with no layer, for an unknown cause. So the zero of these shifts is unsure by about that much, and those from the blank were mostly more negative than the measured ones.", "threshold_shift_of_all_cells_V": {"mean": -0.946, "standard_error": 0.072, "cells": 127, "mean_from_the_stack_with_no_layer": -0.534}, "r2SCAN": {"vacuum_step_hafnia_less_silica_eV": -0.691, "slab_gap_eV": 4.08, "highest_filled_state_shares": {"Si": 0.0, "O": 0.92, "Hf": 0.02, "Ra": 0.04, "Zr": 0.02}, "lowest_empty_state_shares": {"Si": 0.02, "O": 0.48, "Hf": 0.13, "Ra": 0.08, "Zr": 0.29}, "threshold_shift_V": -1.239, "largest_force_left_eV_per_angstrom": 0.292, "dopants": {"Ra": {"effective_coordination_number": 6.95, "oxygen_bond_angstrom": 2.852, "share_of_its_oxygens_on_Si": 0.12, "share_of_its_oxygens_on_Hf": 0.78}, "Zr": {"effective_coordination_number": 5.2, "oxygen_bond_angstrom": 2.063, "share_of_its_oxygens_on_Si": 0.28, "share_of_its_oxygens_on_Hf": 0.56}}, "Si_O_Si_bridges": 44, "oxygens_on_one_Si": 8, "O_O_bonds": 0}, "structure_from_the_learned_potentials": {"cell_angstrom": [10.5, 10.5, 32.0], "elements": "Si Si O O Si O O Si O Si Si Si O O O O Si Si O O O O Si O O O O O Si O Si O O O O O Si O Si O Si O O O O O O O O O Si O Si Si Si Si O Si O O O O O Si Si O O O O O O Si O Hf O Hf O O O O O O O O O Hf O Hf Hf O O O O O O Hf Hf O Hf Hf O O O O O O Hf Hf O Hf Hf Hf O O Hf O Hf O O Hf O Hf O O Hf Hf O Hf O O O O O O Hf O O O O Hf O Hf O O Ra O O O Zr Ra Zr O O Ra Ra O O Ra O O O O Ra O Zr O O Zr Zr O O O O Zr", "tags": "011000010001101000101101010110100101011010111000000101110001111011010101222121111121211212211212111121122221112122212222222212112221112211221111111111111111111111111111111111", "positions_angstrom": [[4.136, 7.156, 6.696], [8.75, 9.151, 13.152], [8.192, 5.405, 14.054], [8.192, 3.64, 9.015], [0.783, 10.255, 6.348], [3.46, 0.611, 9.38], [5.888, 6.121, 8.915], [2.605, 7.372, 11.023], [10.328, 5.417, 8.293], [1.398, 2.364, 6.842], [1.23, 7.497, 6.267], [0.588, 3.121, 13.667], [7.314, 4.357, 11.743], [1.045, 3.868, 6.418], [2.34, 2.956, 10.094], [9.166, 0.664, 9.213], [3.33, 0.616, 7.773], [4.938, 7.411, 9.312], [0.218, 2.956, 15.221], [4.761, 0.127, 7.234], [8.571, 10.149, 17.073], [9.382, 5.966, 11.762], [5.347, 4.935, 7.893], [10.469, 5.432, 16.102], [4.253, 4.158, 8.802], [8.694, 0.241, 13.373], [7.31, 9.97, 7.449], [1.467, 6.551, 10.187], [8.606, 4.836, 12.598], [4.71, 5.647, 6.577], [8.734, 2.226, 9.868], [0.608, 2.029, 8.223], [0.932, 1.259, 5.713], [1.147, 0.667, 10.46], [3.703, 7.352, 8.255], [3.472, 4.754, 11.408], [5.804, 9.42, 7.518], [5.106, 2.889, 10.861], [2.858, 5.209, 12.825], [8.168, 1.87, 7.068], [0.975, 2.132, 9.816], [9.794, 10.191, 6.945], [8.556, 6.39, 19.461], [7.555, 1.914, 10.931], [2.346, 8.939, 10.786], [0.265, 6.257, 5.824], [1.03, 7.616, 7.897], [5.348, 8.243, 6.449], [2.071, 10.156, 7.367], [5.714, 8.797, 9.021], [7.937, 3.423, 7.441], [10.142, 2.76, 10.495], [8.584, 0.428, 7.692], [2.604, 0.022, 10.664], [3.797, 3.658, 10.261], [9.279, 7.549, 11.44], [6.418, 3.913, 7.264], [10.377, 4.962, 6.731], [2.784, 7.264, 5.839], [4.229, 7.248, 10.751], [7.896, 8.309, 11.942], [1.557, 4.378, 13.291], [3.251, 0.488, 12.087], [0.256, 6.779, 9.062], [6.517, 2.916, 11.67], [9.592, 3.592, 13.084], [2.973, 2.084, 7.143], [9.612, 7.622, 9.853], [0.846, 8.879, 5.497], [2.492, 6.803, 12.585], [8.918, 4.305, 6.486], [2.597, 0.927, 13.52], [3.541, 0.372, 26.439], [10.161, 7.37, 24.975], [6.027, 2.12, 24.675], [8.478, 8.586, 18.328], [6.025, 5.619, 24.682], [4.633, 7.596, 22.874], [6.226, 4.533, 15.696], [5.926, 0.146, 15.261], [1.323, 6.43, 18.909], [5.816, 4.276, 18.794], [0.776, 9.118, 24.683], [1.888, 8.349, 21.509], [0.774, 5.621, 24.689], [0.113, 9.27, 21.68], [4.211, 6.899, 18.622], [2.248, 2.121, 26.067], [8.383, 2.325, 22.26], [8.79, 3.869, 26.444], [8.75, 2.125, 24.48], [4.093, 9.249, 20.399], [9.463, 9.115, 20.134], [3.503, 2.127, 24.483], [2.993, 5.844, 20.994], [10.161, 3.87, 24.972], [3.903, 2.055, 22.31], [5.945, 6.158, 21.177], [2.683, 7.549, 19.703], [0.827, 1.876, 21.92], [6.026, 9.119, 24.68], [7.247, 1.835, 18.656], [7.125, 0.942, 21.541], [3.502, 9.118, 24.487], [3.539, 3.869, 26.442], [8.748, 5.619, 24.487], [2.247, 5.619, 26.072], [3.504, 9.338, 22.384], [2.348, 3.138, 21.694], [6.165, 0.723, 19.793], [2.247, 9.118, 26.07], [2.936, 0.271, 19.157], [8.79, 0.372, 26.434], [8.788, 7.37, 26.445], [7.496, 9.118, 26.068], [4.86, 0.133, 18.135], [10.164, 0.37, 24.967], [6.348, 3.868, 26.493], [3.498, 5.619, 24.485], [7.498, 2.121, 26.064], [3.538, 7.369, 26.44], [4.914, 0.37, 24.969], [6.351, 0.372, 26.493], [1.098, 3.868, 26.499], [4.371, 5.68, 22.295], [7.496, 5.618, 26.07], [4.234, 8.862, 16.334], [7.092, 5.136, 20.007], [1.101, 0.371, 26.493], [1.098, 7.372, 26.503], [6.348, 7.37, 26.496], [1.297, 0.748, 20.21], [4.871, 0.272, 22.847], [6.858, 7.756, 17.326], [4.91, 3.869, 24.968], [8.75, 9.116, 24.485], [2.336, 0.515, 22.52], [9.96, 7.729, 22.684], [0.776, 2.122, 24.68], [4.911, 7.368, 24.969], [9.962, 7.705, 17.463], [4.061, 0.455, 16.089], [9.648, 2.056, 20.799], [10.175, 3.426, 22.861], [10.101, 1.65, 18.241], [1.237, 1.747, 13.126], [8.247, 8.662, 14.614], [0.374, 4.054, 18.909], [9.059, 4.165, 15.46], [1.442, 7.995, 15.747], [7.841, 0.294, 15.282], [4.873, 3.782, 22.801], [2.535, 10.255, 14.643], [6.062, 7.179, 14.752], [3.006, 4.107, 18.591], [4.947, 2.412, 16.452], [3.578, 1.922, 14.363], [0.222, 5.494, 21.493], [3.991, 5.02, 13.971], [4.328, 1.595, 20.343], [8.421, 4.39, 17.438], [6.751, 9.316, 19.474], [7.308, 8.502, 22.178], [6.22, 2.575, 13.217], [5.046, 3.369, 14.585], [10.162, 8.452, 12.538], [2.584, 1.204, 17.451], [10.063, 5.68, 18.049], [5.208, 8.532, 18.083], [2.251, 9.064, 18.453], [7.732, 3.971, 21.411], [8.032, 2.298, 15.832], [10.049, 0.396, 22.794], [6.654, 3.226, 17.282]]}, "structure_after_r2SCAN": {"cell_angstrom": [10.5, 10.5, 32.0], "elements": "Si Si O O Si O O Si O Si Si Si O O O O Si Si O O O O Si O O O O O Si O Si O O O O O Si O Si O Si O O O O O O O O O Si O Si Si Si Si O Si O O O O O Si Si O O O O O O Si O Hf O Hf O O O O O O O O O Hf O Hf Hf O O O O O O Hf Hf O Hf Hf O O O O O O Hf Hf O Hf Hf Hf O O Hf O Hf O O Hf O Hf O O Hf Hf O Hf O O O O O O Hf O O O O Hf O Hf O O Ra O O O Zr Ra Zr O O Ra Ra O O Ra O O O O Ra O Zr O O Zr Zr O O O O Zr", "tags": "011000010001101000101101010110100101011010111000000101110001111011010101222121111121211212211212111121122221112122212222222212112221112211221111111111111111111111111111111111", "positions_angstrom": [[4.136, 7.156, 6.696], [8.645, 9.201, 13.074], [7.917, 5.529, 13.828], [8.192, 3.64, 9.015], [0.783, 10.255, 6.348], [3.46, 0.611, 9.38], [5.888, 6.121, 8.915], [2.587, 7.367, 11.018], [10.328, 5.417, 8.293], [1.398, 2.364, 6.842], [1.23, 7.497, 6.267], [0.37, 3.23, 13.641], [7.185, 4.343, 11.567], [1.045, 3.868, 6.418], [2.298, 2.956, 10.06], [9.166, 0.664, 9.213], [3.33, 0.616, 7.773], [4.938, 7.411, 9.312], [-0.086, 3.107, 15.168], [4.761, 0.127, 7.234], [8.377, 10.185, 17.043], [9.223, 6.022, 11.59], [5.347, 4.935, 7.893], [9.914, 5.614, 15.94], [4.253, 4.158, 8.802], [8.574, 0.285, 13.308], [7.31, 9.97, 7.449], [1.46, 6.536, 10.172], [8.429, 4.914, 12.443], [4.71, 5.647, 6.577], [8.708, 2.216, 9.87], [0.608, 2.029, 8.223], [0.932, 1.259, 5.713], [1.098, 0.633, 10.386], [3.703, 7.352, 8.255], [3.427, 4.709, 11.426], [5.804, 9.42, 7.518], [5.03, 2.807, 10.808], [2.766, 5.206, 12.824], [8.168, 1.87, 7.068], [0.938, 2.126, 9.818], [9.794, 10.191, 6.945], [8.248, 6.515, 19.372], [7.495, 1.876, 10.871], [2.346, 8.932, 10.755], [0.265, 6.257, 5.824], [1.03, 7.616, 7.897], [5.348, 8.243, 6.449], [2.071, 10.156, 7.367], [5.714, 8.797, 9.021], [7.937, 3.423, 7.441], [10.111, 2.75, 10.496], [8.584, 0.428, 7.692], [2.559, 0.02, 10.634], [3.756, 3.641, 10.253], [9.191, 7.622, 11.353], [6.418, 3.913, 7.264], [10.377, 4.962, 6.731], [2.784, 7.264, 5.839], [4.21, 7.229, 10.734], [7.809, 8.404, 11.814], [1.421, 4.432, 13.254], [3.106, 0.557, 12.051], [0.256, 6.779, 9.062], [6.445, 2.879, 11.602], [9.42, 3.703, 12.964], [2.973, 2.084, 7.143], [9.625, 7.696, 9.783], [0.846, 8.879, 5.497], [2.454, 6.805, 12.56], [8.918, 4.305, 6.486], [2.401, 1.022, 13.452], [2.982, 0.331, 26.305], [9.602, 7.329, 24.841], [5.468, 2.079, 24.541], [8.233, 8.667, 18.37], [5.466, 5.578, 24.548], [4.132, 7.544, 22.728], [6.285, 4.482, 15.533], [5.756, 0.118, 15.211], [1.318, 6.36, 18.167], [5.491, 4.347, 18.631], [0.217, 9.077, 24.549], [1.436, 8.181, 21.304], [0.215, 5.58, 24.554], [-0.265, 9.157, 21.823], [4.005, 7.03, 18.611], [1.689, 2.08, 25.933], [7.943, 2.331, 22.089], [8.231, 3.828, 26.31], [8.192, 2.084, 24.346], [3.699, 9.35, 20.276], [9.206, 9.18, 20.196], [2.945, 2.086, 24.349], [2.674, 5.791, 20.726], [9.602, 3.829, 24.838], [3.419, 2.064, 22.176], [5.625, 6.161, 21.067], [2.279, 7.493, 19.4], [0.348, 1.83, 21.666], [5.467, 9.078, 24.546], [6.924, 1.836, 18.649], [6.602, 0.939, 21.546], [2.943, 9.077, 24.352], [2.98, 3.828, 26.308], [8.189, 5.578, 24.353], [1.688, 5.578, 25.938], [3.029, 9.247, 22.178], [1.839, 3.165, 21.814], [5.78, 0.756, 19.752], [1.688, 9.077, 25.936], [2.611, 0.354, 18.978], [8.231, 0.332, 26.3], [8.229, 7.329, 26.311], [6.937, 9.077, 25.934], [4.566, 0.196, 18.047], [9.605, 0.329, 24.833], [5.79, 3.828, 26.359], [2.94, 5.578, 24.351], [6.939, 2.08, 25.93], [2.98, 7.328, 26.306], [4.355, 0.33, 24.835], [5.792, 0.331, 26.359], [0.54, 3.827, 26.365], [4.016, 5.655, 22.072], [6.937, 5.578, 25.936], [3.943, 8.897, 16.262], [6.784, 5.23, 19.827], [0.542, 0.33, 26.359], [0.539, 7.331, 26.369], [5.789, 7.329, 26.362], [1.169, 1.438, 19.806], [4.268, 0.247, 22.74], [6.642, 7.83, 17.275], [4.351, 3.828, 24.834], [8.191, 9.075, 24.351], [1.692, 0.3, 22.182], [9.465, 7.604, 22.664], [0.217, 2.081, 24.546], [4.352, 7.327, 24.835], [9.738, 7.797, 17.564], [3.835, 0.464, 15.963], [9.148, 1.909, 20.623], [9.671, 3.359, 22.709], [9.768, 1.867, 18.02], [1.037, 1.851, 13.095], [8.144, 8.685, 14.526], [0.011, 4.292, 19.037], [8.624, 4.262, 15.341], [1.059, 8.111, 15.736], [7.671, 0.293, 15.236], [4.42, 3.745, 22.653], [2.312, 10.34, 14.543], [5.905, 7.269, 14.691], [2.674, 3.961, 18.538], [4.745, 2.479, 16.342], [3.451, 1.994, 14.221], [-0.038, 5.437, 21.487], [3.887, 5.04, 13.984], [3.965, 1.7, 20.236], [8.167, 4.356, 17.446], [6.442, 9.373, 19.433], [6.807, 8.565, 22.056], [6.169, 2.562, 13.15], [4.966, 3.376, 14.505], [10.064, 8.478, 12.484], [2.361, 1.217, 17.211], [9.76, 5.77, 17.95], [4.984, 8.602, 17.992], [1.779, 9.155, 18.406], [7.34, 3.953, 21.153], [7.802, 2.27, 15.792], [9.563, 0.4, 22.689], [6.416, 3.202, 17.274]]}, "run_times": ["melt and quench of 2 cells with the learned potential PET-MAD, 64 runs (174 atoms): 2,303 to 6,166 s each on 4 vCPUs (AMD EPYC, Intel Xeon).", "r²SCAN relaxation, 127 runs (174 atoms): 258 to 2,136 s each on 16 vCPUs (AMD EPYC, Intel Xeon).", "HSE06 single point, 4 runs (174 atoms): 678 to 1,135 s each on 16 vCPUs (AMD EPYC)."]}